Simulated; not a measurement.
{"formula": "K2USnSe4", "space_group": "P2/m", "property": "relaxed structure and formation energy", "method": {"name": "r²SCAN+rVV10", "program": "dft", "known_error": "On compounds of Pa to Cm in our tests, with or without rVV10, it missed over 50 measured formation enthalpies by 0.07 to 0.08 eV per atom and 147 volumes by 2.2% on average. Its competing phases and elements may have used any of our builds. Put on one zero, their energies agreed within 0.13 meV per atom in nine of ten, but about one magnetic run in fifty ended in another state."}, "notes": ["A learned potential took the relaxation's first steps, and DFT finished it. No distortion of lower symmetry was looked for, except any that an order of spins or orbitals brings, so the crystal may be unstable against one.", "The values with spin–orbit coupling rest on a further run, with no atom moved and the spins started along c. All the others leave it out. With Pa to Cm we haven't tested the coupling's effect on the formation energy against measurement, and it can differ much between functionals and between programs.", "The hull is built from a list of measured and predicted phases of these elements, in the same method. Most of those were relaxed by a learned potential and then loosely by DFT, which in a few left the potential's cell as it was.", "In our tests the cohesive energies of Th to Cm missed by up to 1 eV per atom.", "A label such as K1 counts that element's sites, in the structure's order.", "The formation energy is relative to bcc K, α-U, grey Sn and trigonal Se.", "Our list of phases has no other structure of this formula, so none was compared.", "A partly filled 5f shell has several states in r²SCAN, and a calculation can end in one that is up to 0.1 eV per atom above the lowest, with another gap and another ranking of the magnetic orders.", "The moments on uranium are the spins alone, without the orbital moment, which opposes the spin and is usually as large or larger. The real moments on uranium, and their order, may be quite different, or they may vanish.", "Uranium has no stable isotope, so this crystal is radioactive.", "Its gap is called direct or indirect in the zone of the magnetic cell, which is twice as large as the crystal's primitive cell and folds its bands. r²SCAN puts the filled 5f levels of uranium too high and the empty ones too low, so the real gap may be much wider than r²SCAN's.", "With spin–orbit coupling a gap in r²SCAN+rVV10 is usually too narrow, so it needn't be nearer the real one than the gap without.", "r²SCAN+rVV10 can choose the wrong magnetic order, or give one to a crystal that really has none."], "values": {"formation_energy_eV_per_atom": -1.319, "energy_above_hull_meV_per_atom": 6, "cohesive_energy_eV_per_atom": 4.08, "band_gap_eV": 0.67, "gap_is_direct": false, "least_direct_gap_eV": 0.89, "density_g_per_cm3": 5.21, "volume_Å3_per_atom": 29.89, "magnetic_order": "antiferromagnetic", "kind_of_order_is_decided_in_this_method": true, "net_moment_μB_per_formula_unit": 0.0, "formation_energy_with_spin_orbit_eV_per_atom": -1.315, "band_gap_with_spin_orbit_eV": 0.48, "dimensions_of_bonding": 3, "is_polar": false, "nearest_neighbours_Å": {"U–Se": 2.8, "Sn–Se": 2.99, "K–Se": 3.23}, "neighbours": {"K1": "6 Se (2 at 3.23 and 4 at 3.25 Å) [KSe₆ octahedron, angles 79 to 101°]", "K2": "6 Se (4 at 3.34 and 2 at 3.40 Å) [KSe₆ octahedron, angles 80 to 100°]", "U": "6 Se (2 at 2.80 and 4 at 2.90 Å) [USe₆ octahedron, angles 85 to 95°]", "Sn": "6 Se (2 at 2.99 and 4 at 3.00 Å) [SnSe₆ octahedron, angles 82 to 98°]", "Se1": "2 U at 2.90 Å, 1 Sn at 2.99 Å and 3 K (1 at 3.23 and 2 at 3.34 Å)", "Se2": "1 U at 2.80 Å, 2 Sn at 3.00 Å and 3 K (2 at 3.25 and 1 at 3.40 Å)"}, "lowest_mixture_of_other_formulas": [{"formula": "K2USe3", "space_group": "C2/m", "share_of_atoms": 0.75, "formation_energy_eV_per_atom": -1.606, "structure_is_by_analogy": true}, {"formula": "SnSe", "space_group": "Pnma", "share_of_atoms": 0.25, "formation_energy_eV_per_atom": -0.478, "structure_is_from": "the Materials Project"}], "energy_above_that_mixture_meV_per_atom": 6}, "structure": {"cell": {"a": 7.511, "b": 4.288, "c": 7.8, "beta": 107.84}, "sites": [["K", "1a", 0, 0, 0], ["K", "1e", 0.5, 0.5, 0], ["U", "1f", 0, 0.5, 0.5], ["Sn", "1g", 0.5, 0, 0.5], ["Se", "2m", 0.2252, 0, 0.7076], ["Se", "2n", 0.2445, 0.5, 0.2916]], "relaxed_in": "r²SCAN+rVV10", "before_relaxation": {"source": "a calculated one from the Alexandria database", "space_group": "P2/m", "cell": {"a": 7.595, "b": 4.302, "c": 7.931, "beta": 107.64}, "sites": [["K", "1a", 0, 0, 0], ["K", "1e", 0.5, 0.5, 0], ["U", "1f", 0, 0.5, 0.5], ["Sn", "1g", 0.5, 0, 0.5], ["Se", "2m", 0.2213, 0, 0.7032], ["Se", "2n", 0.2438, 0.5, 0.2945]]}}, "notes_on_the_results": {"notes": ["Through its 6 Se, U shares edges with 2 U and 4 Sn. Through its 6 Se, Sn shares edges with 4 U and 2 Sn. That count leaves out K."]}, "run_times": {"relaxation_and_ground_state": ["The learned potential PET-OMat, first guess at the structure, which DFT may not use (8 atoms): 10 s on 4 vCPUs (AMD EPYC).", "r²SCAN+rVV10 single point, 7 runs (8 atoms): from 12 s (80 k-points, light settings) to 29 s (96 k-points, spin-polarised, light settings) on 4 vCPUs (Intel Xeon), summing to 2.9 min.", "r²SCAN+rVV10 single point, 12 runs (spin-polarised): from 11 s (16 atoms, 40 k-points, light settings) to 27 s (16 atoms, 48 k-points, light settings) on 16 vCPUs (Intel Xeon), summing to 3.7 min.", "r²SCAN+rVV10 relaxation (8 atoms, 80 k-points, spin-polarised, 6 steps): 84 s on 16 vCPUs (AMD EPYC).", "r²SCAN+rVV10 single point with band energies, 3 runs (16 atoms, spin-polarised): from 33 s (30 k-points, bands at 11 k-points) to 2.3 min (80 k-points, bands at 97 k-points) on 16 vCPUs (Intel Xeon), summing to 4.0 min.", "r²SCAN+rVV10+SOC single point with band energies, 2 runs (16 atoms, 30 k-points): 64 s (bands at 11 k-points) and 2.8 min (with a search for the band edges over many further k-points) on 16 vCPUs (Intel Xeon).", "Together these used 3.7 vCPU-hours."]}}